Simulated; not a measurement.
{"formula": "FeTaTe2", "space_group": "Cm", "property": "one free layer's structure and bands, and the energy to peel it off the crystal", "method": {"name": "r²SCAN+rVV10, with HSE06 for the gap that is marked so", "program": "dft", "known_error": "Layers with moments or a Hubbard U are all but untested against measurement, and in our tests of r²SCAN+rVV10 on others its exfoliation energies lay within the wide scatter of measurements for three crystals and 35% under the one measurement for a fourth, the gaps of 11 monolayers were on average a fifth narrower than tunnelling spectra give on a substrate (which itself narrows them), and the ionisation energies of three dichalcogenides were within 0.15 eV of the usual values on a substrate, so that with the narrow gaps their affinities came out 0.4 to 0.6 eV too large, while wide-gap BN's ionisation energy was 1.5 eV too small. Those tests were all without HSE06."}, "notes": ["The gap is called direct or indirect in the zone of the layer's magnetic cell.", "X lies along the layer's a, and Y along its b.", "Here k is in the reciprocal vectors of the layer's cell.", "The layer is polar, so its ionisation energies and affinities are for its lower face and then its upper one, by the heights in its structure.", "The layer's other figures leave out spin–orbit coupling.", "The free layer keeps the order of spins that it has within the crystal, and no other was tried.", "The shortest contact between the crystal's layers is Te–Te.", "The layer was relaxed with about 14 Å of vacuum between its images, keeping its symmetry, and wasn't tested for distortions or unstable vibrations. Its cell is converged to about 0.3% by its stress, with any steps made between relaxations in fixed cells.", "The space group and the ground state are the bulk crystal's, as are the sizes of the errors in the later notes, though their warnings about the method hold for the layer too.", "The remaining notes are on the crystal's structure and ground state.", "r²SCAN's large moments can open a gap in a chalcogenide or pnictide of Fe, Co or Ni that is really a metal, as FeSe is, though a real gap may also be over twice as wide.", "r²SCAN+rVV10 can choose the wrong magnetic order, or give one to a crystal that really has none.", "r²SCAN puts the magnetic metals Cr, Fe and Co too low in energy beside many of their compounds, so this crystal's energy above the hull may be too high."], "caution": "Some of these results are doubtful; see the notes after them.", "values": {"exfoliation_energy_meV_per_Å2": 21.9, "exfoliation_energy_meV_per_atom": 78, "exfoliation_energy_from_a_better_stacking_meV_per_Å2": 22.1, "layer_band_gap_eV": 0.42, "layer_gap_is_direct": null, "layer_least_direct_gap_eV": 0.5, "layer_least_direct_gap_at": "Γ", "layer_band_gap_hse06_eV": 0.45, "layer_band_gap_with_spin_orbit_eV": 0.32, "layer_ionisation_energy_eV": [4.56, 4.43], "layer_electron_affinity_eV": [4.14, 4.01], "layer_step_in_vacuum_level_eV": 0.13, "layer_magnetic_order": "antiferromagnetic", "layer_thickness_between_outermost_nuclei_Å": 3.56, "layer_strain_when_freed_percent": 0.0, "layer_spacing_in_the_crystal_Å": 6.82, "shortest_contact_between_layers_Å": 4.0}, "structure": {"free_layer": {"layer_group_in_its_standard_setting": "cm11", "cell": {"a": 4.061, "b": 7.028, "gamma": 90.0}, "columns": ["element", "x", "y", "height_Å", "moment_within_its_sphere_μB"], "atoms": [["Fe", 0.0, 0.2523, 0.82, -1.55], ["Fe", 0.5, 0.7523, 0.82, 1.55], ["Ta", 0.0, 0.9154, -0.136, -0.1], ["Ta", 0.5, 0.4154, -0.136, 0.1], ["Te", 0.0, 0.2477, -1.78, 0.0], ["Te", 0.5, 0.7477, -1.78, 0.0], ["Te", 0.0, 0.5842, 1.78, 0.01], ["Te", 0.5, 0.0842, 1.78, -0.01]], "relaxed_in": "r²SCAN+rVV10"}, "bulk_crystal": {"cell": {"a": 7.028, "b": 4.061, "c": 6.82, "beta": 90.24}, "sites": [["Fe", "2a", 0, 0, 0], ["Ta", "2a", 0.3375, 0, 0.1397], ["Te", "2a", 0.0062, 0, 0.3811], ["Te", "2a", 0.6676, 0, 0.8595]], "relaxed_in": "r²SCAN+rVV10", "starting_structure": "a calculated one from the Alexandria database"}}, "ground_state": {"method": "r²SCAN+rVV10", "program": "dft", "energy_above_hull_meV_per_atom": 98, "magnetic_order": "antiferromagnetic"}, "notes_on_the_results": {"notes": ["By an estimate from runs of rigid layers, the crystal would gain 0.2 meV/Å² by sliding its layers to another stacking.", "The layer's gap comes out indirect, with its valence top at a point 0.2 of the way from Γ to Y and its conduction bottom at a point near k = (0.31, 0.28), but by under 0.1 eV, too little for the method to settle.", "In HSE06, by the DFT code, at the same positions and without spin–orbit coupling or a dipole correction, the layer's gap is 0.45 eV. The crystal's gap in HSE06 is 0.09 eV.", "In the DFT code's r²SCAN+rVV10, with no dipole correction, the layer's gap is 0.32 eV with spin–orbit coupling and 0.42 eV without. The gaps alone don't show whether it has inverted the bands. The run with the coupling was started with the spins along the layer's normal.", "The cell given is the layer's magnetic one, with 2 times the area of its chemical cell.", "The remaining notes are on the crystal's structure and ground state.", "The crystal's structure is within 0.1 Å of space group P3m1.", "Another structure of this formula, one built by analogy with a form of CoTaTe₂, in space group P2_1/c, lies 50 meV per atom below the crystal."]}, "run_times": {"this_property": ["r²SCAN+rVV10 single point, 6 runs (8 atoms, 240 k-points, spin-polarised): 18 to 28 s each on 16 vCPUs (AMD EPYC), summing to 2.3 min.", "r²SCAN+rVV10 single point, 2 runs (8 atoms, 40 k-points, spin-polarised, cell with vacuum): 23 to 29 s each on 4 vCPUs (AMD EPYC).", "r²SCAN+rVV10 relaxation in a fixed cell, 3 runs (8 atoms, 40 k-points, spin-polarised, cell with vacuum): from 13 s (4 steps) to 17 s (5 steps) on 16 vCPUs (AMD EPYC), summing to 46 s.", "r²SCAN+rVV10 single point with band energies, 7 runs (8 atoms, spin-polarised): from 14 s (40 k-points, bands at 15 k-points, cell with vacuum) to 43 s (40 k-points, bands at 102 k-points, cell with vacuum) on 16 vCPUs (AMD EPYC), summing to 3.0 min.", "HSE06 single point with band energies, 7 runs (8 atoms, spin-polarised): from 60 s (45 k-points, bands at 15 k-points) to 1.7 min (45 k-points, bands at 10 k-points) on 16 vCPUs (AMD EPYC), summing to 8.6 min.", "HSE06 single point with band energies (8 atoms, 18 k-points, bands at 7 k-points, spin-polarised): 1.7 min on 32 vCPUs (AMD EPYC).", "PBEsol+U single point, 4 runs (8 atoms, spin-polarised): from 7 s (16 k-points) to 11 s (6 k-points, cell with vacuum) on 4 vCPUs (AMD EPYC), summing to 36 s.", "PBEsol+U search for the lowest filling of the orbitals, 2 runs (8 atoms, spin-polarised, light settings): 92 s (16 k-points) and 2.4 min (6 k-points, cell with vacuum) on 4 vCPUs (AMD EPYC).", "r²SCAN+rVV10+SOC single point with band energies, 2 runs (8 atoms, 24 k-points): 29 s (bands at 17 k-points) and 37 s (with a search for the band edges over many further k-points) on 16 vCPUs (AMD EPYC).", "Together these used 5.5 vCPU-hours."]}}